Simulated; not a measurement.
{"formula": "K2Ni(H2P2O7)2·2H2O", "space_group": "P-1", "property": "dielectric response", "method": {"name": "r²SCAN+U (U = 2.4 eV on Ni) finite displacements for the vibrations and the Born charges, by forces and Berry phases, and HSE06 perturbation theory for the electronic permittivity, at 0 K, in its magnetic order", "program": "dft", "known_error": "In our tests of this method on magnetic insulators in which HSE06 gave a value, most of them with a U, the electronic permittivity was typically 5% from the measured one (12 crystals, whose mean errors reached 10%), and the static one typically 7% (15, many measured at room temperature, whose mean errors reached 21%), but no tested crystal was molecular or hydrogen-bonded."}, "notes": ["Perturbation theory here doesn't take r²SCAN with spin, so the electronic permittivity is HSE06's, on the same structure.", "Any group that turns in the real crystal, and would add to the static permittivity, is held here in one orientation.", "The indices and the reflectance, at normal incidence, hold well below the gap and above the vibrations, and the polarisability is by Clausius and Mossotti's relation. A single permittivity is a mean over directions, and the single index and the reflectance follow from the mean electronic permittivity. The principal indices are listed lowest first, and the birefringence is their spread.", "Tensors have x along a and y in the plane of a and b, and a Born tensor is that of the atom at its site's listed position, with a row for each direction of the field. An element's sites are numbered in the structure's order.", "The listed frequencies are harmonic, at Γ and transverse, with each degenerate set given once. Stability away from Γ wasn't calculated.", "The remaining notes are on the crystal's structure and ground state.", "In our tests on oxides of divalent Mn or Ni, the gap in r²SCAN with a U was mostly too narrow, by up to 1.8 eV.", "r²SCAN+U can choose the wrong magnetic order, or give one to a crystal that really has none."], "caution": "Some of these results are doubtful; see the notes after them.", "structure": {"cell": {"a": 6.833, "b": 7.327, "c": 7.521, "alpha": 80.52, "beta": 72.33, "gamma": 83.08}, "sites": [["K", "2i", 0.3889, 0.7633, 0.201], ["Ni", "1a", 0, 0, 0], ["H", "2i", 0.114, 0.3113, 0.7875], ["H", "2i", 0.1276, 0.1712, 0.6461], ["H", "2i", 0.2509, 0.4536, 0.0328], ["H", "2i", 0.4449, 0.2249, 0.4276], ["P", "2i", 0.1761, 0.2231, 0.2553], ["P", "2i", 0.252, 0.6884, 0.7402], ["O", "2i", 0.0485, 0.2062, 0.7699], ["O", "2i", 0.0655, 0.7339, 0.6463], ["O", "2i", 0.2046, 0.1052, 0.1023], ["O", "2i", 0.244, 0.8278, 0.8682], ["O", "2i", 0.243, 0.4887, 0.8326], ["O", "2i", 0.2631, 0.1411, 0.4143], ["O", "2i", 0.266, 0.4158, 0.1661], ["O", "2i", 0.4374, 0.71, 0.5581]], "relaxed_in": "r²SCAN+U (U = 2.4 eV on Ni)", "starting_structure": "a measured one from the Crystallography Open Database"}, "values": {"static_permittivity": 5.41, "electronic_permittivity": 2.28, "ionic_permittivity": 3.13, "refractive_index": 1.51, "principal_refractive_indices": [1.494, 1.504, 1.531], "birefringence": 0.037, "reflectance_below_the_gap": 0.041, "electronic_polarisability_Å3_per_formula_unit": 25.2, "static_permittivity_tensor": [[6.17, 0.42, -0.14], [0.42, 4.91, -0.03], [-0.14, -0.03, 5.16]], "electronic_permittivity_tensor": [[2.3, 0.03, 0.04], [0.03, 2.25, 0.01], [0.04, 0.01, 2.29]], "born_charges_e": [{"site": "K", "mean": 1.23, "tensor": [[1.25, -0.08, 0.03], [-0.08, 1.23, 0.03], [0.05, 0.01, 1.2]]}, {"site": "Ni", "mean": 2.06, "tensor": [[1.78, 0.09, 0.09], [0.08, 2.35, 0.26], [0.1, 0.21, 2.06]]}, {"site": "H1", "mean": 0.6, "tensor": [[0.54, 0.31, 0.1], [0.41, 0.93, 0.17], [0.08, 0.11, 0.31]]}, {"site": "H2", "mean": 0.63, "tensor": [[0.31, -0.02, 0.01], [-0.03, 0.35, 0.15], [-0.12, 0.3, 1.24]]}, {"site": "H3", "mean": 0.8, "tensor": [[0.4, -0.06, 0.3], [-0.22, 0.42, -0.67], [0.41, -0.2, 1.59]]}, {"site": "H4", "mean": 0.91, "tensor": [[1.93, 0.73, 0.1], [0.39, 0.48, 0.03], [-0.01, -0.02, 0.32]]}, {"site": "P1", "mean": 3.28, "tensor": [[3.61, -0.09, 0.23], [0.08, 3.05, 0.16], [0.32, -0.29, 3.19]]}, {"site": "P2", "mean": 3.34, "tensor": [[3.51, -0.19, -0.19], [-0.01, 3.48, -0.18], [-0.17, -0.13, 3.03]]}, {"site": "O1", "mean": -1.09, "tensor": [[-0.76, -0.15, -0.08], [-0.18, -1.17, 0.01], [0, -0.07, -1.34]]}, {"site": "O2", "mean": -1.65, "tensor": [[-2.86, 0.48, -0.03], [0.41, -0.98, -0.04], [-0.07, 0.01, -1.11]]}, {"site": "O3", "mean": -1.45, "tensor": [[-1.34, -0.24, -0.3], [-0.3, -1.6, -0.56], [-0.31, -0.4, -1.43]]}, {"site": "O4", "mean": -1.45, "tensor": [[-1.19, 0.05, 0.01], [0.06, -1.79, -0.56], [0, -0.54, -1.37]]}, {"site": "O5", "mean": -1.61, "tensor": [[-1.16, -0.01, -0.16], [-0.1, -2.08, 0.6], [-0.15, 0.4, -1.6]]}, {"site": "O6", "mean": -1.63, "tensor": [[-1.99, -0.11, -0.63], [-0.08, -1.0, 0.03], [-0.4, 0.14, -1.89]]}, {"site": "O7", "mean": -1.44, "tensor": [[-1.09, -0.29, -0.05], [-0.16, -1.56, 0.68], [-0.12, 0.56, -1.66]]}, {"site": "O8", "mean": -1.5, "tensor": [[-2.06, -0.38, 0.59], [-0.22, -0.93, 0.02], [0.43, 0.03, -1.52]]}], "infrared_active_frequencies_cm-1": [72, 73, 93, 114, 133, 148, 168, 178, 183, 209, 228, 243, 262, 271, 322, 343, 368, 386, 414, 457, 473, 508, 528, 566, 578, 661, 729, 805, 846, 902, 916, 954, 977, 984, 1080, 1094, 1163, 1183, 1312, 1367, 1680, 2595, 2619, 3392, 3427], "permittivity_that_each_adds": [0.49, 0.17, 0.2, 0.23, 0.19, 0.06, 0.01, 0.09, 0.07, 0.05, 0.14, 0.02, 0.12, 0.02, 0.08, 0.08, 0.1, 0.01, 0.02, 0.02, 0.15, 0.05, 0.07, 0.04, 0.01, 0.02, 0.02, 0.04, 0.0, 0.02, 0.11, 0.02, 0.04, 0.02, 0.08, 0.01, 0.05, 0.06, 0.01, 0.01, 0.0, 0.05, 0.06, 0.01, 0.01], "other_optical_frequencies_cm-1": [55, 69, 74, 92, 106, 120, 127, 143, 157, 177, 195, 211, 245, 254, 305, 322, 358, 380, 410, 452, 469, 510, 534, 547, 581, 663, 730, 806, 835, 901, 927, 965, 979, 995, 1066, 1109, 1166, 1213, 1306, 1369, 1681, 2538, 2634, 3393, 3427], "highest_polar_longitudinal_frequency_cm-1": 3461}, "ground_state": {"method": "r²SCAN+U", "program": "dft", "energy_above_hull_meV_per_atom": 0, "magnetic_order": "ferromagnetic", "kind_of_order_is_decided_in_this_method": false}, "notes_on_the_results": {"notes": ["Of the 3.13 that the ions add to the mean permittivity, 0.49 comes from the vibration at 72 cm⁻¹ (kinetic energy 60% K and 33% O). The polar vibrations' mean frequency, weighted by what each adds and taken over inverse squares, is 126 cm⁻¹.", "The lowest optical vibration's kinetic energy is 67% O and 29% P, and the highest one's 93% H.", "A proton lies in a short hydrogen bond, which harmonic vibrations describe poorly.", "The structure's symmetry forbids piezoelectricity.", "For comparison, the crystal was relaxed again and calculated wholly in PBEsol, with a U of 6.2 eV on Ni. Its volume there is 1.2% larger. Its gap on the k-mesh is then 4.73 eV. That gives a mean electronic permittivity of 2.43 and a static one of 6.08, with the lowest vibration at 54 cm⁻¹. That relaxation, and any run in PBEsol with phonons or Berry phases, count in this record's times, but not in its values.", "The remaining notes are on the crystal's structure and ground state.", "The magnetic order is undecided, since the lowest states are too close to rank with confidence."]}, "run_times": {"this_property": ["r²SCAN+U finite-difference Γ-point phonons with their ground state (31 atoms, 36 k-points, spin-polarised): 19 min on 16 vCPUs (AMD EPYC).", "r²SCAN+U single point with Berry-phase polarisation, 94 runs (31 atoms, 48 k-points, spin-polarised): 17 to 34 s each on 16 vCPUs (AMD EPYC), summing to 39 min.", "HSE06 single point (31 atoms, 8 k-points, spin-polarised): 31 s on 16 vCPUs (AMD EPYC).", "HSE06 DFPT permittivity and Born charges with their ground state (31 atoms, 8 k-points, further k-points of its own for the field's response, spin-polarised): 8.4 min on 16 vCPUs (AMD EPYC).", "PBEsol+U single point, 2 runs (31 atoms, spin-polarised): 10 s (36 k-points) and 23 s (120 k-points) on 16 vCPUs (AMD EPYC).", "PBEsol+U relaxation (31 atoms, 36 k-points, spin-polarised, 12 steps): 31 s on 16 vCPUs (AMD EPYC).", "PBEsol+U single point with band energies, 2 runs (31 atoms, 120 k-points, spin-polarised): 45 s (bands at 89 k-points) and 52 s (bands at 132 k-points) on 16 vCPUs (AMD EPYC).", "PBEsol+U DFPT Γ-point phonons, permittivity and Born charges with their ground state (31 atoms, 36 k-points, further k-points of its own for the field's response, spin-polarised): 2.9 min on 16 vCPUs (AMD EPYC).", "Together these used 19 vCPU-hours."]}}